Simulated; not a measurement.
{"formula": "CaLaMg2", "space_group": "P4/mmm", "property": "optical response and colour of a metal", "method": {"name": "r²SCAN", "program": "dft", "known_error": "In our tests on 21 metals, its reflectance near 633 nm missed the measured one by 4 percentage points in the median, but by 19 to 28 in copper, TiN and AuAl₂, and in an earlier test by 38 in VN."}, "notes": ["The spectrum is that of independent particles, without local fields or spin–orbit coupling. The free electrons' damping isn't calculated, but taken as 0.1 eV. The transitions between bands are smeared by 0.1 eV, and their lifetimes, which would smooth peaks and dips, are left out.", "A reflectance is a flat surface's at normal incidence, and the colour is that of its mirror reflection in daylight. They and ε are means over polarisations. The film is free-standing and has that mean ε, and the sunlight is AM1.5G. The sphere is far smaller than the wavelength, and a value for a range is a mean over photon energy. The dip is the lowest clear local minimum from 390 to 750 nm, and its place is only rough.", "r²SCAN misplaces the f levels of La, so the transitions from or to them are unreliable.", "The lowest plasmon is taken as the first energy at which ε₁ rises through zero with an ε₂ under 2, or under 5 if that zero is sharp. The strongest peak of energy loss can lie far higher. Over 8 eV ε₁ often grazes zero, so the plasmon can be many eV wide, and another zero could have counted. Its energy hasn't been tested against measurement."], "values": {"unscreened_plasma_energy_of_free_electrons_eV": 2.38, "least_unscreened_plasma_energy_over_polarisations_eV": 2.0, "polarisation_of_plasmon_and_onset": "along c", "lowest_plasmon_eV": 10.15, "interband_onset_eV": null, "reflectance_percent": {"450 nm": 52, "550 nm": 60, "633 nm": 56, "650 nm": 58}, "permittivity_at_633_nm": {"ε1": -5.0, "ε2": 12}, "dip_in_reflectance": {"wavelength_nm": 610, "reflectance_percent": 54}, "interband_ε2": {"0.5 eV": 83, "0.75 eV": 66, "1 eV": 32, "1.25 eV": 21, "1.5 eV": 19, "2 eV": 12, "3 eV": 7.9, "5 eV": 4.0}, "plasmonic_quality_−ε1/ε2_at_633_nm": 0.43, "colour_CIELAB": {"L*": 81, "a*": -6, "b*": 6, "C*": 8}, "sunlight_absorbed_by_an_opaque_piece_percent": 37, "daylight_through_a_10_nm_film_percent": 34, "width_of_hyperbolic_range_eV": 0.0, "absorption_of_a_small_sphere_in_water_um2_per_um3": {"400 to 700 nm": 27, "700 to 1350 nm": 6.3}, "mean_interband_ε2_from_800_to_2500_nm": 41}, "structure": {"cell": {"a": 5.654, "c": 3.955}, "sites": [["Ca", "1a", 0, 0, 0], ["La", "1c", 0.5, 0.5, 0], ["Mg", "2e", 0, 0.5, 0.5]], "relaxed_in": "r²SCAN", "starting_structure": "a calculated one from the Alexandria database"}, "ground_state": {"method": "r²SCAN", "program": "dft", "energy_above_hull_meV_per_atom": 17, "magnetic_order": "none"}, "notes_on_the_results": {"notes": ["The free electrons' plasma energy is 2.38 eV (2.0 across c and 3.0 along c). The plasmon is given for light polarised along c, where the crystal conducts best. With the transitions between bands, the lowest plasmon lies at 10.15 eV, where that polarisation's ε₁ rises through zero and ε₂, with the free electrons' part, is 0.18.", "Up to 8 eV, the mean ε₂ of the transitions between bands has a local peak of 4.0 at 5.0 eV. For light polarised along c, the ε₂ of the transitions between bands is already over 1 at 0.3 eV, the lowest energy that is looked at, so no onset is given. A clear window, in which it stays under 1 just above the plasmon, is looked for only where the plasmon lies under 5 eV.", "At 633 nm, depending on the polarisation, it reflects 53% across c and 62% along c, a contrast of 9 points.", "Between 0.5 and 5 eV, a small sphere of it in water absorbs with its most prominent peak at 4.32 eV, where its cross-section for each volume is 145 μm² per μm³ and ε is −2.4 + 2.6i for the polarisation that absorbs most. The sphere's plasmon needs ε₁ near −3.5 and a small ε₂.", "From 0.3 eV, the lowest energy that is looked at, to 0.40 eV, ε₁ is negative for one polarisation and positive for another. But to count as hyperbolic it has to be larger in size than ε₂ in both, and no such range is 0.05 eV wide. Within that stretch it comes nearest at 0.30 eV, where ε is 12 + 131i across c and −34 + 145i along c.", "The remaining notes are on the crystal's structure and ground state.", "The crystal lies 17 meV per atom above another structure of this formula, one from the Materials Project in space group Fm-3m."]}, "run_times": {"this_property": ["r²SCAN single point with independent-particle optics (4 atoms, 448 k-points, 112-point k-mesh for the optics, 74 bands, k·p interpolation between the k-points): 28 s on 4 vCPUs (Intel Xeon)."]}}